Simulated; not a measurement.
{"formula": "Cs3SbS4", "space_group": "Pnma", "property": "dielectric response", "method": {"name": "r²SCAN perturbation theory for the field, and r²SCAN+rVV10 finite displacements for the vibrations, at 0 K", "program": "dft", "known_error": "In our tests against measurements, in r²SCAN, electronic permittivities of main-group and closed-shell compounds were typically 4% too high (65 crystals), and static ones under 20 were 4% off (85, mostly measured at room temperature)."}, "notes": ["The indices and the reflectance, at normal incidence, hold well below the gap and above the vibrations, and the polarisability is by Clausius and Mossotti's relation. A single permittivity is a mean over directions, and the single index and the reflectance follow from the mean electronic permittivity. The principal indices are listed lowest first, and the birefringence is their spread.", "Tensors have x along a and y in the plane of a and b, and a Born tensor is that of the atom at its site's listed position, with a row for each direction of the field. An element's sites are numbered in the structure's order.", "The listed frequencies are harmonic, at Γ and transverse, with each degenerate set given once. Stability away from Γ wasn't calculated.", "The values leave out spin–orbit coupling.", "The remaining notes are on the crystal's structure and ground state.", "The gap in r²SCAN+rVV10 is typically 20 to 30% too narrow, by our tests."], "caution": "The crystal's structure or ground state is in some doubt; see the notes after the results.", "values": {"static_permittivity": 7.23, "electronic_permittivity": 3.57, "ionic_permittivity": 3.66, "refractive_index": 1.89, "principal_refractive_indices": [1.879, 1.893, 1.895], "birefringence": 0.016, "reflectance_below_the_gap": 0.095, "electronic_polarisability_Å3_per_formula_unit": 31.5, "static_permittivity_tensor": [[6.46, 0, 0], [0, 8.48, 0], [0, 0, 6.75]], "electronic_permittivity_tensor": [[3.58, 0, 0], [0, 3.59, 0], [0, 0, 3.53]], "born_charges_e": [{"site": "Cs1", "mean": 1.41, "tensor": [[1.51, 0, -0.01], [0, 1.19, 0], [-0.1, 0, 1.52]]}, {"site": "Cs2", "mean": 1.24, "tensor": [[1.2, -0.17, 0], [-0.01, 1.35, -0.05], [-0.07, -0.09, 1.16]]}, {"site": "Sb", "mean": 2.75, "tensor": [[2.67, 0, -0.07], [0, 2.87, 0], [-0.03, 0, 2.71]]}, {"site": "S1", "mean": -1.72, "tensor": [[-2.25, 0, -0.4], [0, -1.39, 0], [-0.34, 0, -1.51]]}, {"site": "S2", "mean": -1.67, "tensor": [[-1.29, 0, 0.09], [0, -1.34, 0], [0.09, 0, -2.4]]}, {"site": "S3", "mean": -1.62, "tensor": [[-1.53, -0.35, -0.2], [-0.44, -2.02, -0.31], [-0.16, -0.31, -1.32]]}], "infrared_active_frequencies_cm-1": [33, 34, 40, 46, 49, 50, 52, 53, 59, 70, 72, 76, 79, 81, 84, 85, 104, 106, 111, 112, 153, 154, 161, 170, 176, 177, 180, 181, 365, 366, 373, 374, 377, 380, 383], "permittivity_that_each_adds": [0.06, 0.77, 0.0, 0.0, 0.06, 0.0, 0.0, 0.13, 0.0, 0.05, 0.29, 0.06, 0.0, 0.6, 0.04, 0.49, 0.02, 0.08, 0.02, 0.0, 0.02, 0.01, 0.02, 0.18, 0.2, 0.0, 0.21, 0.0, 0.04, 0.01, 0.05, 0.04, 0.07, 0.12, 0.02], "other_optical_frequencies_cm-1": [20, 26, 29, 37, 38, 39, 39, 40, 40, 45, 46, 49, 51, 55, 55, 56, 57, 58, 60, 61, 63, 64, 66, 73, 74, 81, 83, 84, 85, 99, 100, 100, 104, 106, 107, 111, 112, 153, 153, 158, 159, 163, 169, 170, 176, 179, 182, 188, 194, 365, 366, 374, 376, 378, 380, 386, 388, 394], "highest_polar_longitudinal_frequency_cm-1": 400}, "structure": {"cell": {"a": 9.886, "b": 11.59, "c": 9.983}, "sites": [["Cs", "4c", 0.1503, 0.25, 0.0889], ["Cs", "8d", 0.0461, 0.5403, 0.2973], ["Sb", "4c", 0.2253, 0.25, 0.5208], ["S", "4c", 0.0081, 0.25, 0.4247], ["S", "4c", 0.2026, 0.25, 0.7541], ["S", "8d", 0.1606, 0.5823, 0.9572]], "relaxed_in": "r²SCAN+rVV10", "starting_structure": "a measured one from the Crystallography Open Database"}, "ground_state": {"method": "r²SCAN+rVV10", "program": "dft", "energy_above_hull_meV_per_atom": 0, "magnetic_order": "none"}, "notes_on_the_results": {"notes": ["Of the 3.66 that the ions add to the mean permittivity, 0.77 comes from the vibration at 34 cm⁻¹ (kinetic energy 85% Cs), 0.60 from that at 81 cm⁻¹ (37% Cs, 34% Sb and 28% S) and 0.49 from that at 85 cm⁻¹ (43% Cs, 33% Sb and 24% S). The polar vibrations' mean frequency, weighted by what each adds and taken over inverse squares, is 60 cm⁻¹.", "The lowest optical vibration's kinetic energy is 81% Cs and 11% S, and the highest one's 74% S and 26% Sb.", "The structure's symmetry forbids piezoelectricity.", "The remaining notes are on the crystal's structure and ground state.", "Learned potentials relaxed some other structures of this formula and put them higher, and DFT didn't calculate them, so one may still be lower."]}, "run_times": {"this_property": ["r²SCAN+rVV10 finite-difference Γ-point phonons with their ground state (32 atoms, 3×3×3 k-mesh): 7.0 min on 16 vCPUs (Intel Xeon).", "r²SCAN DFPT permittivity and Born charges with their ground state (32 atoms, 3×3×3 k-mesh, further k-points of its own for the field's response): 44 s on 16 vCPUs (AMD EPYC).", "Together these used 2.0 vCPU-hours."]}}